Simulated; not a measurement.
{"formula": "Cs2HgHfCl6", "space_group": "R-3m", "property": "relaxed structure and formation energy", "method": {"name": "r²SCAN+rVV10", "program": "our DFT code"}, "notes": ["A learned potential took the relaxation's first steps, and DFT finished it. No distortion of lower symmetry was looked for, except any that an order of spins or orbitals brings, so the crystal may be unstable against one.", "The values with spin–orbit coupling rest on a further run, with no atom moved. All the others leave it out. In our tests on six compounds, our DFT code and VASP differed by 0.01 eV per atom on average in the coupling's effect on the formation energy.", "The hull is built from a list of measured and predicted phases of these elements, in the same method. Most of those were relaxed by a learned potential and then loosely by DFT, which in a few left the potential's cell as it was.", "In our tests the cohesive energies of 22 transition metals missed by 0.4 eV per atom on average, and a compound carries its elements' errors in proportion.", "A label such as Cs1 counts that element's sites, in the structure's order.", "The formation energy is relative to bcc Cs, solid Hg, hcp Hf and Cl₂ molecules.", "Our list of phases has no other structure of this formula, so none was compared.", "The gap of a halide in r²SCAN+rVV10 is typically 25 to 35% too narrow, by our tests."], "structure": {"cell": {"a": 7.202, "c": 51.951}, "sites": [["Cs", "6c", 0, 0, 0.1373], ["Cs", "6c", 0, 0, 0.3043], ["Hg", "6c", 0, 0, 0.4153], ["Hf", "3a", 0, 0, 0], ["Hf", "3b", 0, 0, 0.5], ["Cl", "18h", 0.1611, 0.8389, 0.0271], ["Cl", "18h", 0.1617, 0.8383, 0.4731]], "relaxed_in": "r²SCAN+rVV10", "before_relaxation": {"source": "a calculated one from the Alexandria database", "space_group": "R-3m", "cell": {"a": 7.461, "c": 57.946}, "sites": [["Cs", "6c", 0, 0, 0.1419], ["Cs", "6c", 0, 0, 0.3088], ["Hg", "6c", 0, 0, 0.4152], ["Hf", "3a", 0, 0, 0], ["Hf", "3b", 0, 0, 0.5], ["Cl", "18h", 0.1561, 0.8439, 0.0245], ["Cl", "18h", 0.1562, 0.8438, 0.4756]]}}, "values": {"formation_energy_eV_per_atom": -2.057, "energy_above_hull_meV_per_atom": 116, "cohesive_energy_eV_per_atom": 3.74, "band_gap_eV": 3.42, "gap_is_direct": false, "least_direct_gap_eV": 3.48, "density_g_per_cm3": 3.66, "volume_Å3_per_atom": 38.9, "magnetic_order": "none", "formation_energy_with_spin_orbit_eV_per_atom": -2.046, "band_gap_with_spin_orbit_eV": 3.39, "least_direct_gap_with_spin_orbit_eV": 3.42, "dimensions_of_bonding": 3, "is_polar": false, "nearest_neighbours_Å": {"Hf–Cl": 2.45, "Hg–Cl": 3.57, "Cs–Cl": 3.6}, "neighbours": {"Cs1 and Cs2": "9 Cl at 3.60 to 3.62 Å", "Hg": "6 Cl (3 at 3.57 and 3 at 3.62 Å)", "Hf1 and Hf2": "6 Cl at 2.45 Å [HfCl₆ octahedron]", "Cl1 and Cl2": "1 Hf at 2.45 Å, 1 Hg at 3.57 to 3.62 Å and 3 Cs at 3.60 to 3.62 Å"}, "lowest_mixture_of_other_formulas": [{"formula": "Cs2HfCl6", "space_group": "Fm-3m", "share_of_atoms": 0.9, "formation_energy_eV_per_atom": -2.414, "structure_is_from": "the Materials Project"}, {"formula": "Hg", "share_of_atoms": 0.1}], "energy_above_that_mixture_meV_per_atom": 116}, "notes_on_the_results": {"notes": ["Through its 6 Cl, Hg shares a face with 1 Hf, and corners with 3 Hf. Through its 6 Cl, Hf1 shares corners with 6 Hg. Through its 6 Cl, Hf2 shares faces with 2 Hg. That count leaves out Cs.", "The crystal's strongest bonds, judged by their lengths, formed layers before its relaxation, and now form a three-dimensional network. A bond that joins them, Hg–Cl, has shortened from 4.04 to 3.57 Å.", "No moments survive from a start with parallel spins.", "The band gap is indirect, from Γ to the zone-boundary point k = (0, 0.5, 1). The least direct gap lies at the zone-boundary point k = (0, 0.5, 1). Here k is in the reciprocal axes of the conventional cell."], "on_the_method": {"known_error": "On compounds with a large volume per atom in our tests, it missed measured formation enthalpies by 0.06 eV per atom and volumes by 1.7% on average. Its competing phases and elements may have used any of our builds. Put on one zero, their energies agreed within 0.13 meV per atom in nine of ten, but about one magnetic run in fifty ended in another state."}}, "run_times": {"relaxation_and_ground_state": ["The learned potential PET-MAD, first guess at the structure, which DFT may not use (20 atoms): 20 s on 4 vCPUs (AMD EPYC).", "Our DFT code, r²SCAN+rVV10 single point, 2 runs (20 atoms, 16 k-points): 18 s and 44 s (spin-polarised) on 4 vCPUs (Intel Xeon).", "Our DFT code, r²SCAN+rVV10 relaxation, 3 runs (20 atoms): from 8 s (50 k-points, 2 steps) to 17 s (16 k-points, 6 steps) on 16 vCPUs, summing to 35 s.", "Our DFT code, r²SCAN+rVV10 single point with band energies, 2 runs (20 atoms, 16 k-points): 6 s (bands at 9 k-points) and 9 s (bands at 25 k-points) on 16 vCPUs (AMD EPYC).", "Our DFT code, r²SCAN+rVV10+SOC single point with band energies (20 atoms, 16 k-points, bands at 9 k-points): 51 s on 16 vCPUs (AMD EPYC).", "Together these used 32 vCPU-minutes."]}}